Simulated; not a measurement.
{"formula": "Cu3NbSe4", "space_group": "P-43m", "property": "electric field gradients and quadrupole couplings", "method": {"name": "r²SCAN", "program": "dft", "known_error": "In our tests on 74 crystals, 83 quadrupole couplings of various elements lay typically 10% from the measured ones, and within 25% four times in five, though small ones can be far off."}, "notes": ["The gradients are for atoms at rest. Vzz is the tensor's principal value of largest size. A coupling is the size of eQVzz/h, for the isotope's tabulated quadrupole moment Q (Stone, IAEA, INDC(NDS)-0833, 2021).", "The remaining notes are on the crystal's structure and ground state.", "r²SCAN puts Cu's and Ag's filled d levels too high, so such a compound's gap is typically 0.6 to 1.1 eV too narrow, and can close."], "structure": {"cell": {"a": 5.663}, "sites": [["Cu", "3c", 0, 0.5, 0.5], ["Nb", "1b", 0.5, 0.5, 0.5], ["Se", "4e", 0.2505, 0.2505, 0.2505]], "relaxed_in": "r²SCAN", "starting_structure": "a calculated one from the Materials Project"}, "values": {"sites": {"Cu": {"Vzz_1e21_V_per_m2": -1.47, "asymmetry": 0.0, "Vzz_axis": "along ⟨100⟩", "isotope": "63Cu", "quadrupole_coupling_size_MHz": 7.83, "highest_NQR_line_MHz": 3.91}, "Nb": {"Vzz_1e21_V_per_m2": 0.0}, "Se": {"Vzz_1e21_V_per_m2": -7.36, "asymmetry": 0.0}}}, "ground_state": {"method": "r²SCAN", "program": "dft", "energy_above_hull_meV_per_atom": 0, "magnetic_order": "none"}, "notes_on_the_results": {"notes": ["By Löwdin's projections, Cu's d orbitals hold 9.75 electrons, and dxy + dx²−y² − (dxz + dyz)/2 − dz² is +0.03, with z along the axis of Vzz. These counts move charge from anions to cations, so they compare only between sites with like neighbours, and to about 0.03 electron. A positive imbalance makes Vzz more positive, but uneven p orbitals, which aren't counted, often outweigh it."]}, "run_times": {"this_property": ["r²SCAN single point with electric field gradients (8 atoms, 256 k-points): 6 s on 4 vCPUs (AMD EPYC).", "r²SCAN single point (8 atoms, 256 k-points): 8 s on 4 vCPUs (AMD EPYC).", "Together these used 56 vCPU-seconds."]}}